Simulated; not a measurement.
{"formula": "SnGeVO6", "space_group": "P4_2nm", "property": "band gap and magnetic moments under pressure", "method": {"name": "r²SCAN+U (U = 1 eV on V), from cells of slightly less and more volume with the shape and atoms relaxed, at 0 K", "program": "dft", "known_error": "In our tests of r²SCAN on nine mostly stiff crystals without moments, the gap's dE/d ln V was on average 1.0 eV from the measured one and its dE/dP 7 meV per GPa, though a soft crystal's error per GPa can be many times that, and those tests say nothing of a magnet's slopes."}, "notes": ["The slopes leave out spin–orbit coupling, which can change them.", "The remaining notes are on the crystal's structure and ground state.", "r²SCAN+U can choose the wrong magnetic order, or give one to a crystal that really has none.", "A U can give moments to a compound with one d electron that really has none, as it does the metal SrVO₃, and VO₂, whose ions really pair."], "caution": "Some of these results are doubtful; see the notes after them.", "structure": {"cell": {"a": 4.534, "c": 9.077}, "sites": [["Sn", "2a", 0, 0, 0], ["Ge", "2a", 0, 0, 0.3342], ["V", "2a", 0, 0, 0.6663], ["O", "4c", 0.1835, 0.1835, 0.4981], ["O", "4c", 0.2012, 0.2012, 0.178], ["O", "4c", 0.2051, 0.2051, 0.8273]], "relaxed_in": "r²SCAN+U (U = 1 eV on V)", "starting_structure": "a calculated one from the Alexandria database"}, "values": {"gap_slope_with_pressure_meV_per_GPa": 2.8, "gap_slope_with_log_volume_eV": -0.66, "least_direct_gap_slope_with_log_volume_eV": -0.43, "log_moment_slope_with_log_volume": 0.6, "hydrostatic_bulk_modulus_GPa": 238}, "ground_state": {"method": "r²SCAN+U", "program": "dft", "energy_above_hull_meV_per_atom": 23, "band_gap_eV": 1.66, "band_gap_with_spin_orbit_eV": 1.66, "magnetic_order": "antiferromagnetic"}, "notes_on_the_results": {"notes": ["With 2% less and more volume (steps of 0.02 in ln V), and the shape and atoms relaxed, in the same magnetic order, the pressure changes by +4.99 and −4.51 GPa, which is a bulk modulus of 238 GPa. Each 1% of volume changes a by 0.39% and c by 0.21%.", "The r²SCAN+U gap changes by +12 meV when squeezed and by −14 meV when stretched, so dE/d ln V is −0.66 eV and dE/dP is 2.8 meV per GPa.", "The least direct gap changes by +8 meV when squeezed and by −9 meV when stretched, so its dE/d ln V is −0.43 eV and its dE/dP is 1.8 meV per GPa.", "The integral of the spin density's size, which is 0.14 μB per atom, changes by −1.14% when squeezed and by +1.24% when stretched, so d ln m/d ln V is 0.60.", "A slope of under 1 eV in the volume is within the method's error, so even its sign is unsure."]}, "run_times": {"this_property": ["r²SCAN+U relaxation in a fixed cell, 5 runs (18 atoms, 192 k-points, spin-polarised): from 33 s (2 steps) to 69 s (4 steps) on 16 vCPUs (AMD EPYC), summing to 4.1 min.", "r²SCAN+U single point with band energies, 3 runs (18 atoms, 192 k-points, spin-polarised): from 25 s to 29 s (both of those: bands at 47 k-points) on 16 vCPUs (AMD EPYC), summing to 81 s.", "Together these used 88 vCPU-minutes."]}}